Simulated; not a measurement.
{"formula": "La5AsSe4", "space_group": "I4/mmm", "property": "orbital make-up of the electronic states", "method": {"name": "r²SCAN+rVV10, with Löwdin's projections of the states", "program": "our DFT code", "known_error": "In our tests on 61 crystals, our DFT code and VASP agreed within 0.05 eV on a centre and 1 point on a share nine times in ten, but another choice of orbitals often changes a share by 10 to 60% of itself, and typically moves a centre by 0.1 eV, or by 0.3 for an early metal's d and 0.7 for a metal's p."}, "notes": ["Our DFT code projects the states on free atoms' orbitals, made orthogonal by Löwdin's method, and our own script averages over energy, so counts and shares are approximate.", "A shell's centre is the mean energy of the middle 80% of its filled states, over all its element's atoms, and its marks are the means around their 10% and 90% points. Its count includes its share of the bonds, so a formally empty shell has one too.", "Energies are from the Fermi level, and states are counted down to −12 eV, or −17 for La 5d, As 4s, As 4p and Se 4p. A shell may have gaps between its marks, so its centre is a mean and needn't be a level. Weight in a distant band can pull a mark far out, and the centre too.", "Densities of states are of both spins, and are converged to about 5%, except beside narrow peaks and in dips. Those at the Fermi level are averaged over about 0.1 eV, so beside a steep edge they take in its tail.", "The rest of the states lies in shells that aren't named, such as most elements' outer s, or in no orbital, as between the atoms. Most metals' empty p shells aren't projected on, so their neighbours' counts and shares take in part of that weight.", "The d shell of La is wide enough to take in part of the neighbours' states, so its weight in the filled states and at the Fermi level can be too high.", "The f shell of La is empty in the free atom, so its count is mixed in from other states, and its weight in the filled states and at the Fermi level depends much on the projection.", "These states are calculated without spin–orbit coupling, which would split Se 4p."], "values": {"filled_shells": {"La 5d": {"electrons_per_atom": 2.1, "centre_eV": null, "lower_mark_eV": null, "upper_mark_eV": -0.3}, "La 4f": {"electrons_per_atom": 0.2, "centre_eV": -2.27, "lower_mark_eV": -4.6, "upper_mark_eV": -0.1}, "As 4s": {"electrons_per_atom": 1.5, "centre_eV": -10.58, "lower_mark_eV": -10.9, "upper_mark_eV": -10.3}, "As 4p": {"electrons_per_atom": 3.7, "centre_eV": -2.65, "lower_mark_eV": -3.5, "upper_mark_eV": -2.0}, "Se 4p": {"electrons_per_atom": 4.4, "centre_eV": -4.42, "lower_mark_eV": -5.2, "upper_mark_eV": -3.8}}, "states_at_the_fermi_level_per_eV_per_atom": 0.53, "mean_states_per_eV_per_atom_in_ranges_from_the_fermi_level": {"−1.5 to 0 eV": 0.27, "−0.3 to 0 eV": 0.44, "0 to 0.3 eV": 0.59, "0 to 1.5 eV": 1.19}, "shares_at_the_fermi_level_percent": {"La 5d": 72, "La 4f": 17, "Se 4p": 5, "As 4p": 1, "the rest": 5}, "states_at_the_fermi_level_per_eV_per_atom_of_its_element": {"La 5d": 0.76, "La 4f": 0.18, "As 4s": 0.002, "As 4p": 0.076, "Se 4p": 0.064}}, "structure": {"cell": {"a": 4.313, "c": 30.482}, "sites": [["La", "2a", 0, 0, 0], ["La", "4e", 0, 0, 0.2011], ["La", "4e", 0, 0, 0.4011], ["As", "2b", 0, 0, 0.5], ["Se", "4e", 0, 0, 0.1006], ["Se", "4e", 0, 0, 0.3006]], "relaxed_in": "r²SCAN+rVV10", "starting_structure": "a calculated one from the Alexandria database"}, "ground_state": {"method": "r²SCAN+rVV10", "program": "our DFT code", "energy_above_hull_meV_per_atom": 6, "magnetic_order": "none"}, "notes_on_the_results": {"notes": ["Part of La 5d lies far down, among the s bands, which pull its lower mark down to −9.0 eV, and can pull its centre too, which comes out at −3.22 eV, so neither is given as a value.", "Within 1.5 eV of the Fermi level the density of states, per eV and atom and averaged over about 0.1 eV, is highest (5.10) at the upper end of that range. Within 1.5 eV of the Fermi level it is lowest (0.078) at the lower end of that range."]}, "run_times": {"this_property": ["Our DFT code, r²SCAN+rVV10 single point with density of states (10 atoms, 8×8×8 k-mesh, 15×15×15 k-mesh for the density of states): 45 s on 16 vCPUs (AMD EPYC)."]}}